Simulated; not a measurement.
{"formula": "FeNi2P", "space_group": "Pnma", "property": "orbital make-up of the electronic states", "method": {"name": "r²SCAN, with Löwdin's projections of the states", "program": "our DFT code", "known_error": "In our tests on 61 crystals, our DFT code and VASP agreed within 0.05 eV on a centre and 1 point on a share nine times in ten, but another choice of orbitals often changes a share by 10 to 60% of itself, and typically moves a centre by 0.1 eV, or by 0.3 for an early metal's d and 0.7 for a metal's p."}, "notes": ["Our DFT code projects the states on free atoms' orbitals, made orthogonal by Löwdin's method, and our own script averages over energy, so counts and shares are approximate.", "A shell's centre is the mean energy of the middle 80% of its filled states, over all its element's atoms, and its marks are the means around their 10% and 90% points. Its count includes its share of the bonds, so a formally empty shell has one too.", "Energies are from the Fermi level, and states are counted down to −12 eV, or −17 for P 3p. A shell may have gaps between its marks, so its centre is a mean and needn't be a level. Weight in a distant band can pull a mark far out, and the centre too.", "Densities of states are of both spins, and are converged to about 5%, except beside narrow peaks and in dips. Those at the Fermi level are averaged over about 0.1 eV, so beside a steep edge they take in its tail.", "The rest of the states lies in shells that aren't named, such as most elements' outer s, or in no orbital, as between the atoms. Most metals' empty p shells aren't projected on, so their neighbours' counts and shares take in part of that weight.", "The remaining notes are on the crystal's structure and ground state.", "r²SCAN puts the magnetic metals Cr, Fe and Co too low in energy beside many of their compounds, so one that has been made can seem unstable, most of all where that element is among its competing phases.", "r²SCAN can give a metal moments that are too large, or that the real one lacks, and can choose the wrong order."], "caution": "The crystal's structure or ground state is in some doubt; see the notes after the results.", "values": {"filled_shells": {"Fe 3d": {"electrons_per_atom": 6.6, "centre_eV": -3.21, "lower_mark_eV": -5.2, "upper_mark_eV": -0.8}, "Ni 3d": {"electrons_per_atom": 8.9, "centre_eV": -2.5, "lower_mark_eV": -4.7, "upper_mark_eV": -1.0}, "P 3p": {"electrons_per_atom": 3.9, "centre_eV": -6.07, "lower_mark_eV": -8.0, "upper_mark_eV": -2.1}}, "states_at_the_fermi_level_per_eV_per_atom": 0.41, "mean_states_per_eV_per_atom_in_ranges_from_the_fermi_level": {"−1.5 to 0 eV": 0.93, "−0.3 to 0 eV": 0.56, "0 to 0.3 eV": 0.58, "0 to 1.5 eV": 0.65}, "shares_at_the_fermi_level_percent": {"Ni 3d": 43, "Fe 3d": 33, "P 3p": 13, "the rest": 11}, "states_at_the_fermi_level_per_eV_per_atom_of_its_element": {"Fe 3d": 0.54, "Ni 3d": 0.35, "P 3p": 0.21}}, "structure": {"cell": {"a": 6.357, "b": 6.407, "c": 4.436}, "sites": [["Fe", "4c", 0.0407, 0.25, 0.1107], ["Ni", "8d", 0.1749, 0.0572, 0.6043], ["P", "4c", 0.3809, 0.25, 0.8943]], "relaxed_in": "r²SCAN", "starting_structure": "a calculated one from the Alexandria database"}, "ground_state": {"method": "r²SCAN", "program": "our DFT code", "energy_above_hull_meV_per_atom": 55, "magnetic_order": "ferromagnetic", "kind_of_order_is_decided_in_this_method": false}, "notes_on_the_results": {"notes": ["Within 1.5 eV of the Fermi level the density of states, per eV and atom and averaged over about 0.1 eV, is highest (2.23) at the lower end of that range. Within 1.5 eV of the Fermi level it is lowest (0.30) at the upper end of that range.", "The remaining notes are on the crystal's structure and ground state.", "The magnetic order is undecided, since the lowest states are too close to rank with confidence."]}, "run_times": {"this_property": ["Our DFT code, r²SCAN single point with density of states (16 atoms, 288 k-points, 1,650-point k-mesh for the density of states, spin-polarised): 4.1 min on 16 vCPUs (Intel Xeon)."]}}